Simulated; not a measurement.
{"material": "Y(0001) on IrO₂(110) (rutile structure)", "family": "metal films on ceramics with which they would react", "design": {"metal": "Y(0001)", "substrate": "IrO2(110)"}, "interface": "Y(0001) on IrO₂(110) (rutile structure)", "metal_structure": "hcp", "model": "A clean film on a clean face, at 0 K. It is strained to a common cell with at least six of its atoms to a layer, and never to a smaller one or a multiple of that, even where the two lattices match, so it usually meets the face at many different sites. The work of adhesion is the work to part them, or twice the metal's surface energy if that is less. The contact angle follows from it by the Young–Dupré equation.", "method": "r²SCAN+rVV10 with PAW at 450 eV, in the DFT code. The learned potential PET-MAD searched for the face's reconstruction and the film's placing, and DFT relaxed the lowest that it found, with the ceramic's lower half held and the film's outer layers rigid. There is no dipole correction. Each material's crystal and surface energy, and an insulator's band edges, were calculated once beforehand, and aren't among this design's timed runs.", "check_against_measurements": {"summary": "This method failed its check. On 45 pairs that would react, changes in the work of adhesion were 1.3 J/m² from those of liquid drops, mostly read at second hand, where 0.45 was allowed and predicting none gives 0.94. Under half of the large changes had the right sign. The drops' works were divided by 0.78, for temperature. A real drop lies on the products of its reaction, while this film lies on the unreacted crystal. The angle was not scored, and the height and any barrier are unchecked.", "properties": {}}, "known_limit": "There is no Hubbard U, and no spin unless the metal is a magnet, so the oxide's metal ions at the cut face may be poorly described.", "work_of_adhesion_J_per_m2": 2.42, "work_to_part_J_per_m2": 5.97, "work_to_part_before_sides_relax_J_per_m2": 7.58, "work_to_part_by_PET_MAD_J_per_m2": 5.46, "given_back_as_sides_relax_J_per_m2": {"film": 0.51, "ceramic": 1.1}, "contact_angle_degrees": 0, "metal_surface_energy_J_per_m2": 1.21, "ceramic_surface_energy_mean_of_both_faces_J_per_m2": 2.08, "first_layer_above_highest_ceramic_atom_angstrom": 0.89, "first_layer_to_nearest_ceramic_atom": {"Y–O": {"least_angstrom": 2.18, "mean_angstrom": 2.22, "film_atoms": 7, "film_atoms_near_the_least": 7, "near_means_within_angstrom": 0.35}, "Y–Ir": {"least_angstrom": 2.68, "mean_angstrom": 2.77, "film_atoms": 7, "film_atoms_near_the_least": 7, "near_means_within_angstrom": 0.35}}, "in_the_top_angstrom_of_a_cell_of_the_bare_face": "1 O", "area_angstrom2": 79.9, "film_principal_strains": [-0.0051, -0.0141], "angle_as_laid_between_film_shortest_in_plane_bond_and_face_shortest_repeat_degrees": 29.8, "k_mesh": [4, 2, 1], "crystals": ["IrO₂ is indexed in P42/mnm, with a = 4.473 Å, c = 3.159 Å, as DFT relaxed it. It started from the Crystallography Open Database's entry 2101854, which PET-MAD relaxed first."], "structure_relaxed_by_PET_MAD": {"cell_angstrom": [[0.0, -6.318, 0.0], [12.652, -3.159, 0.0], [0.0, 0.0, 29.801]], "elements": ["O", "O", "O", "O", "O", "O", "O", "O", "O", "O", "O", "O", "Ir", "Ir", "Ir", "Ir", "Ir", "Ir", "Ir", "Ir", "O", "O", "O", "O", "O", "O", "O", "O", "O", "O", "O", "O", "O", "O", "O", "O", "Ir", "Ir", "Ir", "Ir", "Ir", "Ir", "Ir", "Ir", "O", "O", "O", "O", "O", "O", "O", "O", "O", "O", "O", "O", "O", "O", "O", "O", "Ir", "Ir", "Ir", "Ir", "Ir", "Ir", "Ir", "Ir", "O", "O", "O", "O", "Y", "Y", "Y", "Y", "Y", "Y", "Y", "Y", "Y", "Y", "Y", "Y", "Y", "Y", "Y", "Y", "Y", "Y", "Y", "Y", "Y", "Y", "Y", "Y", "Y", "Y", "Y", "Y"], "positions_angstrom": [[3.166, -6.317, 5.5], [3.166, -3.158, 5.5], [9.492, -6.317, 5.5], [9.492, -3.158, 5.5], [1.216, -4.738, 6.649], [1.216, -1.579, 6.649], [7.542, -4.738, 6.649], [7.542, -7.897, 6.649], [5.125, -4.738, 6.635], [5.125, -1.579, 6.635], [11.451, -4.738, 6.635], [11.451, -7.897, 6.635], [6.334, -6.318, 6.73], [6.334, -3.158, 6.73], [0.008, -3.158, 6.73], [0.008, -6.318, 6.73], [3.17, -4.738, 6.664], [3.17, -1.579, 6.664], [9.496, -4.738, 6.664], [9.496, -7.897, 6.664], [3.17, -6.318, 7.898], [3.17, -3.159, 7.898], [9.496, -6.318, 7.898], [9.496, -3.159, 7.898], [6.288, -6.318, 8.64], [6.288, -3.159, 8.64], [12.614, -6.318, 8.64], [12.614, -3.159, 8.64], [4.373, -4.739, 9.856], [4.373, -1.58, 9.856], [10.699, -4.739, 9.856], [10.699, -7.898, 9.856], [1.953, -4.739, 9.856], [1.953, -1.58, 9.856], [8.279, -4.739, 9.856], [8.279, -7.898, 9.856], [3.163, -6.318, 9.856], [3.163, -3.159, 9.856], [9.489, -6.318, 9.856], [9.489, -3.159, 9.856], [6.326, -4.739, 9.856], [6.326, -1.58, 9.856], [0.0, -1.58, 9.856], [0.0, -4.739, 9.856], [6.332, -6.342, 11.086], [6.332, -3.133, 11.087], [0.007, -3.158, 11.098], [0.01, -6.319, 11.098], [3.198, -6.349, 11.823], [3.196, -3.136, 11.821], [9.439, -6.346, 11.822], [9.442, -3.138, 11.821], [1.194, -4.743, 13.078], [1.25, -1.583, 13.174], [7.55, -4.741, 13.014], [7.532, -7.899, 13.453], [5.111, -4.741, 13.024], [5.132, -1.581, 13.455], [11.468, -4.743, 13.087], [11.413, -7.901, 13.145], [6.332, -6.294, 13.242], [6.332, -3.186, 13.239], [12.658, -6.322, 13.25], [12.656, -3.162, 13.251], [3.146, -4.742, 12.97], [3.225, -1.584, 13.056], [9.516, -4.741, 12.972], [9.438, -7.902, 13.051], [3.123, -6.233, 14.507], [3.12, -3.249, 14.505], [9.544, -6.23, 14.511], [9.547, -3.249, 14.507], [11.304, -11.056, 15.288], [10.681, -7.899, 15.365], [7.977, -11.063, 15.262], [14.661, -11.06, 15.392], [14.018, -14.22, 15.28], [18.982, -11.068, 15.432], [17.34, -14.22, 15.268], [13.532, -12.214, 18.606], [11.865, -9.059, 18.582], [9.968, -12.178, 18.651], [17.175, -12.176, 18.582], [15.422, -9.015, 18.648], [8.224, -9.023, 18.566], [19.023, -15.305, 18.573], [11.795, -11.132, 21.459], [9.987, -7.973, 21.459], [8.18, -11.132, 21.459], [15.41, -11.132, 21.459], [13.602, -14.291, 21.459], [19.024, -11.132, 21.459], [17.217, -14.291, 21.459], [13.602, -12.185, 24.301], [11.795, -9.026, 24.301], [9.987, -12.185, 24.301], [17.217, -12.185, 24.301], [15.41, -9.026, 24.301], [8.18, -9.026, 24.301], [19.025, -15.344, 24.301]]}, "structure_relaxed_by_DFT": {"cell_angstrom": [[0.0, -6.318, 0.0], [12.652, -3.159, 0.0], [0.0, 0.0, 29.801]], "elements": ["O", "O", "O", "O", "O", "O", "O", "O", "O", "O", "O", "O", "Ir", "Ir", "Ir", "Ir", "Ir", "Ir", "Ir", "Ir", "O", "O", "O", "O", "O", "O", "O", "O", "O", "O", "O", "O", "O", "O", "O", "O", "Ir", "Ir", "Ir", "Ir", "Ir", "Ir", "Ir", "Ir", "O", "O", "O", "O", "O", "O", "O", "O", "O", "O", "O", "O", "O", "O", "O", "O", "Ir", "Ir", "Ir", "Ir", "Ir", "Ir", "Ir", "Ir", "O", "O", "O", "O", "Y", "Y", "Y", "Y", "Y", "Y", "Y", "Y", "Y", "Y", "Y", "Y", "Y", "Y", "Y", "Y", "Y", "Y", "Y", "Y", "Y", "Y", "Y", "Y", "Y", "Y", "Y", "Y"], "positions_angstrom": [[3.166, -6.317, 5.5], [3.166, -3.158, 5.5], [9.492, -6.317, 5.5], [9.492, -3.158, 5.5], [1.216, -4.738, 6.649], [1.216, -1.579, 6.649], [7.542, -4.738, 6.649], [7.542, -7.897, 6.649], [5.125, -4.738, 6.635], [5.125, -1.579, 6.635], [11.451, -4.738, 6.635], [11.451, -7.897, 6.635], [6.334, -6.318, 6.73], [6.334, -3.158, 6.73], [0.008, -3.158, 6.73], [0.008, -6.318, 6.73], [3.17, -4.738, 6.664], [3.17, -1.579, 6.664], [9.496, -4.738, 6.664], [9.496, -7.897, 6.664], [3.17, -6.318, 7.898], [3.17, -3.159, 7.898], [9.496, -6.318, 7.898], [9.496, -3.159, 7.898], [6.288, -6.318, 8.64], [6.288, -3.159, 8.64], [12.614, -6.318, 8.64], [12.614, -3.159, 8.64], [4.373, -4.739, 9.856], [4.373, -1.58, 9.856], [10.699, -4.739, 9.856], [10.699, -7.898, 9.856], [1.953, -4.739, 9.856], [1.953, -1.58, 9.856], [8.279, -4.739, 9.856], [8.279, -7.898, 9.856], [3.163, -6.318, 9.856], [3.163, -3.159, 9.856], [9.489, -6.318, 9.856], [9.489, -3.159, 9.856], [6.326, -4.739, 9.856], [6.326, -1.58, 9.856], [0.0, -1.58, 9.856], [0.0, -4.739, 9.856], [6.334, -6.343, 11.076], [6.334, -3.134, 11.074], [0.008, -3.16, 11.089], [0.008, -6.319, 11.089], [3.212, -6.33, 11.803], [3.218, -3.141, 11.802], [9.45, -6.33, 11.803], [9.446, -3.141, 11.802], [1.197, -4.74, 13.135], [1.249, -1.582, 13.186], [7.552, -4.731, 13.05], [7.534, -7.891, 13.444], [5.117, -4.731, 13.05], [5.137, -1.572, 13.444], [11.473, -4.74, 13.135], [11.422, -7.9, 13.186], [6.335, -6.291, 13.233], [6.335, -3.172, 13.237], [12.661, -6.32, 13.26], [12.661, -3.161, 13.26], [3.146, -4.734, 12.96], [3.236, -1.576, 13.012], [9.523, -4.734, 12.96], [9.434, -7.894, 13.011], [3.101, -6.234, 14.445], [3.116, -3.226, 14.427], [9.572, -6.232, 14.438], [9.557, -3.227, 14.427], [11.355, -11.049, 15.313], [10.664, -7.897, 15.387], [7.967, -11.071, 15.244], [14.654, -11.056, 15.386], [13.97, -14.207, 15.312], [18.989, -11.069, 15.431], [17.358, -14.228, 15.245], [13.489, -12.275, 18.588], [11.893, -9.116, 18.578], [9.937, -12.22, 18.615], [17.145, -12.213, 18.544], [15.445, -9.065, 18.612], [8.234, -9.052, 18.541], [19.015, -15.312, 18.568], [11.792, -11.142, 21.446], [9.984, -7.983, 21.446], [8.177, -11.142, 21.446], [15.406, -11.142, 21.446], [13.599, -14.302, 21.446], [19.021, -11.142, 21.446], [17.214, -14.302, 21.446], [13.599, -12.196, 24.288], [11.792, -9.036, 24.288], [9.984, -12.196, 24.288], [17.214, -12.196, 24.288], [15.406, -9.036, 24.288], [8.177, -9.036, 24.288], [19.021, -15.355, 24.288]]}, "work_of_adhesion_is_capped": "The calculated work to part is larger than the metal's own work of cohesion, so the work of adhesion is the latter. The work to part is the interface's, and a margin of under about 0.1 J/m² doesn't settle which would break first.", "notes_on_the_results": {"warnings": ["The ceramic's top, from which the height is taken, is at its highest O, and 0.23 Å above the bare face's. Of the atoms in its outer 1 Å, 6 of 6 O have risen by 0.22 to 0.39 Å and 4 of 4 Ir have risen by 0.26 to 0.28 Å.", "By PET-MAD's energies of known phases, these two would react, by 2.37 eV an atom. This is their contact before any new phase has grown."]}, "run_times": ["search of a film's placings with PET-MAD (100 atoms): 78 s on 16 vCPUs (AMD EPYC).", "r²SCAN+rVV10 relaxation of a slab, 5 runs (28 to 100 atoms): 22 to 619 s each on 16 vCPUs (AMD EPYC, Intel Xeon)."]}